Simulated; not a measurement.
{"formula": "BiCu2InSe4", "space_group": "I-42m", "property": "band gap", "method": {"name": "HSE06, without phonons or spin–orbit coupling, but for the values that name the coupling", "program": "dft", "known_error": "In our tests on 56 compounds of Tl, Pb or Bi, HSE06 without spin–orbit coupling missed the measured gap by 0.5 eV on average, and was usually too wide."}, "notes": ["HSE06's band edges were sought on its k-mesh, at points where the ground state's bands lie at or near their edges, and where its own levels pointed to a narrower gap. So a place that symmetry doesn't fix is usually taken from those bands, and is only rough.", "The change that spin–orbit coupling makes to the gap is from HSE06 made self-consistent with it.", "In our tests on 16 gaps under 4 eV, HSE06 with the coupling was 0.2 eV narrower than measured on average, and it can be 1 eV narrower in an ionic crystal.", "Coordinates of k are in the reciprocal axes of the conventional cell."], "structure": {"cell": {"a": 5.967, "c": 11.597}, "sites": [["Bi", "2a", 0, 0, 0], ["Cu", "4d", 0, 0.5, 0.25], ["In", "2b", 0, 0, 0.5], ["Se", "8i", 0.233, 0.233, 0.3522]], "relaxed_in": "r²SCAN+rVV10", "starting_structure": "a calculated one from the Alexandria database"}, "values": {"band_gap_eV": 1.29, "gap_type": "indirect", "valence_top_at": "zone-boundary point k = (0.5, 0, 0.5)", "conduction_bottom_at": "near k = (0, 0, 0.67)", "least_direct_gap_eV": 1.66, "least_direct_gap_at": "near k = (0.04, 0, 0.48)", "band_gap_with_spin_orbit_eV": 0.81, "least_direct_gap_with_spin_orbit_eV": 1.24}, "ground_state": {"method": "r²SCAN+rVV10", "program": "dft", "energy_above_hull_meV_per_atom": 90, "band_gap_eV": 0.82, "band_gap_with_spin_orbit_eV": 0.44, "magnetic_order": "none"}, "run_times": {"this_property": ["HSE06 single point with band energies, 2 runs (8 atoms): 13 s (16 k-points, bands at 5 k-points) and 26 s (75 k-points, bands at 8 k-points) on 16 vCPUs (AMD EPYC).", "HSE06 single point (8 atoms, 75 k-points): 18 s on 16 vCPUs (AMD EPYC).", "HSE06+SOC single point with band energies (8 atoms, 16 k-points, bands at 5 k-points): 91 s on 16 vCPUs (AMD EPYC).", "Together these used 39 vCPU-minutes."]}}